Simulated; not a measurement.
{"formula": "Ba3(AsO4)2", "space_group": "R-3m", "property": "point defect", "of": {"defect": "Cl on O's site", "site": ["O", "6c", 0, 0, 0.3279]}, "method": {"name": "DD-RSH-CAM supercell at one k-point, with the atoms held where r²SCAN left them after a search in PBEsol, and corrected for its size", "program": "VASP 6.6.1, with our DFT code for the band gap and the permittivities, and pydefect 0.10.1 for the correction", "known_error": "Seventeen donors' levels were 0.19 eV from measured ones on average, but the six deeper than 0.1 eV were 0.4 off and the worst 1.7."}, "notes": ["Charges from +1 to −1 were calculated, in a supercell of 52 atoms whose images lie 9.7 Å apart. There, at one mean-value k-point, away from Γ, VASP relaxed twelve defect structures with PBEsol, and then, with r²SCAN, the best at each charge that the defect held. A relaxation stops, often at its first step in the second functional, once it is predicted to gain under 4 meV more in the first or 8 meV in the second, and that gain is counted. One that runs out of steps may have up to 50 meV left. The size correction (after Kumagai and Oba) uses a static permittivity of 10 to 23 by axis. Of two sites it is on the one that is lowest at a charge of +1, by 0.33 eV in PBEsol. Its other charges were started only there, and on another site its levels may differ.", "Only the nearest neighbours are listed, so longer bonds may be left out.", "In our tests on nine oxides of Zn, Cd or main-group metals, DD-RSH-CAM's gap was always wider than the measured one, by 0.7 eV on average. So this gap may be too wide, and levels may lie nearer one edge or both than is given.", "The remaining notes are on the crystal's structure and ground state.", "The gap in r²SCAN is typically 20 to 30% too narrow, by our tests."], "caution": "Some of these results are doubtful; see the notes after them.", "structure": {"cell": {"a": 5.783, "c": 21.291}, "sites": [["Ba", "3a", 0, 0, 0], ["Ba", "6c", 0, 0, 0.2061], ["As", "6c", 0, 0, 0.4071], ["O", "6c", 0, 0, 0.3279], ["O", "18h", 0.1595, 0.8405, 0.5659]], "relaxed_in": "r²SCAN", "starting_structure": "a measured one from the Crystallography Open Database"}, "values": {"host_band_gap_eV": 8.31, "stable_charges": [1, -1], "transition_levels": [{"charges": "+1/-1", "above_valence_band_eV": 5.11, "below_conduction_band_eV": 3.2}]}, "ground_state": {"method": "r²SCAN", "program": "our DFT code", "energy_above_hull_meV_per_atom": 0, "magnetic_order": "none"}, "notes_on_the_results": {"notes": ["VASP then ran DD-RSH-CAM on three of the defect's structures and on the perfect cell, with the atoms held. Those are the states that were stable in r²SCAN or might become so, and the hybrid hasn't tested any other charge. The valence-band top is the perfect cell's highest level, moved by r²SCAN's step from its k-point to the true top, and the gap of 8.3 eV is DD-RSH-CAM's by our DFT code. DD-RSH-CAM's share of exact exchange falls from 100% at short range to 30% at long range, which is the inverse of the crystal's electronic permittivity, and is half way between at 0.3 Å.", "As the Fermi level rises through the gap, the defect's charge goes from +1 to −1. (+1/−1) lies 5.11 eV above the valence-band top and 3.20 eV below the conduction-band bottom. It takes more than one electron at once (negative U), and there the charge 0 lies 0.15 eV higher.", "Counting from the valence-band top, the study from r²SCAN's energies, in HSE06's gap of 6.3 eV, has (+1/−1) at 3.60 eV. That puts (+1/−1) 2.68 eV below HSE06's conduction-band bottom.", "At a charge of +1, it has 1 As at 2.18 Å and 1 Ba at 2.87 Å, where O had 1 As at 1.69 Å and 1 Ba at 2.59 Å. At a charge of −1, it has 4 Ba at 2.77 to 3.21 Å, 6 O at 2.99 to 3.37 Å and 1 As at 3.17 Å, where O had 1 As at 1.69 Å, 4 Ba at 2.59 to 3.34 Å and 6 O at 2.77 to 3.35 Å, and one As atom has moved 1.4 Å away from the defect's site.", "At a charge of 0, DD-RSH-CAM leaves a force of 1.1 eV/Å, net of any in the perfect cell, on an atom of a localised state that misses being stable by 0.15 eV, so that state might gain up to some tenths of an eV by relaxing."]}, "run_times": {"this_property": ["Our DFT code, r²SCAN DFPT permittivity and Born charges with their ground state (13 atoms, 4×4×4 k-mesh, further k-points of its own for the field's response): 12 s on 16 vCPUs (AMD EPYC).", "Our DFT code, RPA@r²SCAN dielectric matrix at one q-point with its ground state (13 atoms, 4 k-points, 858 empty bands, 150 eV screening cutoff): 13 s on 16 vCPUs (AMD EPYC).", "Our DFT code, DD-RSH-CAM single point (13 atoms, 25 k-points): 21 s on 16 vCPUs (AMD EPYC).", "Our DFT code, DD-RSH-CAM's screened stand-in single point with band energies (13 atoms, 25 k-points, bands at 1 k-point): 29 s on 16 vCPUs (AMD EPYC).", "Our DFT code, r²SCAN single point (13 atoms, 4×4×4 k-mesh): 7 s on 4 vCPUs (AMD EPYC).", "Our DFT code, HSE06 single point with band energies (13 atoms, 25 k-points, bands at 1 k-point): 20 s on 16 vCPUs (AMD EPYC).", "Our DFT code, r²SCAN single point with band energies (13 atoms, 108 k-points, bands at 4 k-points): 11 s on 4 vCPUs (AMD EPYC).", "Our DFT code, r²SCAN DFPT Γ-point phonons, permittivity and Born charges with their ground state (13 atoms, 4×4×4 k-mesh, further k-points of its own for the field's response): 24 s on 16 vCPUs (AMD EPYC).", "pydefect, finite-size charge corrections, 13 runs: 2 to 4 s each on 4 vCPUs, summing to 32 s.", "Its runs, timed or not, include those on the perfect crystal, and the semilocal search for the defect's structures."]}}